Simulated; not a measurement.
{"formula": "Y2Rh4GaSi3", "space_group": "P-4m2", "property": "pair of antisites", "of": {"defect": "Ga and Si on each other's sites", "charge": 0}, "method": {"name": "r²SCAN supercell, relaxed in a fixed cell", "program": "dft", "known_error": "It wasn't checked against measurement; in our tests larger cells changed it by up to 0.52 eV, and may change it by more where the two atoms aren't neighbours or leave their sites."}, "notes": ["Two nearby atoms of unlike elements, from among Ga, Rh, Si and Y, were exchanged in a supercell of 80 atoms that repeats every 11.6 Å, and all atoms were relaxed in the fixed cell.", "An element's sites are numbered in the order in which the structure lists them."], "structure": {"cell": {"a": 4.116, "c": 9.829}, "sites": [["Y", "2g", 0, 0.5, 0.2527], ["Rh", "1a", 0, 0, 0], ["Rh", "1b", 0.5, 0.5, 0], ["Rh", "2g", 0, 0.5, 0.6357], ["Ga", "1c", 0.5, 0.5, 0.5], ["Si", "1d", 0, 0, 0.5], ["Si", "2g", 0, 0.5, 0.8728]], "relaxed_in": "r²SCAN", "starting_structure": "a calculated one from the Alexandria database"}, "values": {"energy_to_exchange_two_nearby_atoms_eV": -0.14}, "ground_state": {"method": "r²SCAN", "program": "dft", "energy_above_hull_meV_per_atom": 42, "magnetic_order": "none"}, "notes_on_the_results": {"notes": ["The cheapest pair that stays exchanged is Ga–Si1 (2.91 Å), whose exchange takes −0.14 eV. Since that is below zero, the crystal is lower with some atoms exchanged than in this order.", "The mean distance to the atoms that were nearest to each site goes from 2.45 to 2.38 Å with Si on Ga's site (4 Rh) and from 2.45 to 2.53 Å with Ga on Si1's site (4 Rh).", "A learned potential (PET-OMat) gave DFT its first guesses, and found no other low minimum by pushing the atoms around this pair, leaving aside any in which it goes back. Also relaxed: Ga–Si2 (4.20 Å), 0.21 eV higher; Rh1–Y (5.23 Å), 4.39 eV higher; Rh2–Y (5.23 Å), 5.00 eV higher; Rh1–Y (3.23 Å), 5.11 eV higher. Part of that comparison is only on the relaxation's coarser k-points. Rh3–Y (3.11 Å) and Rh2–Y (3.23 Å) don't count, since on relaxing one of the two atoms goes back to its own site. Rh1–Y (5.23 Å), which is much dearer, fails a check, so its own energy is unsure. Of the 34 atoms over 5.2 Å away, it moves 2 by more than the 0.5 Å that is allowed. The largest such move is Ga's 1.07 Å, so the supercell may be too small for it, or the crystal unstable. Further pairs were relaxed only with that potential, which puts Rh3–Si1 (2.45 Å), Ga–Rh3 (2.45 Å), Ga–Y (3.18 Å) and 10 more higher, though it can misrank them."]}, "run_times": {"this_property": ["The learned potential PET-OMat, relaxations of a supercell with an antisite pair, 2 runs (80 atoms): 98 s (17 defect positions) and 1.9 min (3 defect positions) on 16 vCPUs (AMD EPYC).", "r²SCAN relaxation in a fixed cell, 9 runs (80 atoms, 16 k-points): from 63 s (4 steps) to 7.1 min (9 steps) on 16 vCPUs, summing to 37 min.", "r²SCAN single point, 16 runs (80 atoms): from 57 s (16 k-points, spin-polarised) to 17 min (5×5×5 k-mesh) on 16 vCPUs, summing to 58 min.", "r²SCAN single point, 2 runs (10 atoms): 12 s (128 k-points) and 41 s (1,000 k-points) on 4 vCPUs (Intel Xeon).", "Together these used 26 vCPU-hours.", "Its runs, timed or not, include those on the perfect crystal."]}}